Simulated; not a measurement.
{"formula": "Ag2Al2SeS3", "space_group": "C2", "property": "point defect", "of": {"defect": "Ag vacancy"}, "method": {"name": "HSE06 supercell at one k-point, with the atoms held where r²SCAN left them after a search in PBEsol, and corrected for its size", "program": "VASP 6.6.1, with our DFT code for the band gap and the permittivities, and pydefect 0.10.1 for the correction", "known_error": "This sort of defect wasn't checked systematically, but donors' levels deeper than 0.1 eV were 0.3 eV from measured ones on average, and anion vacancies' 0.5 eV; it binds localised holes less deeply than our study in r²SCAN, by up to 2 eV in the widest gaps."}, "notes": ["Charges from +1 to −1 were calculated, in a supercell of 48 atoms whose images lie 10.5 Å apart. There, at one mean-value k-point, away from Γ, VASP relaxed six defect structures with PBEsol, and then, with r²SCAN, the best at each charge that the defect held. A relaxation stops, often at its first step in the second functional, once it is predicted to gain under 4 meV more in the first or 8 meV in the second, and that gain is counted. One that runs out of steps may have up to 50 meV left. The size correction (after Kumagai and Oba) uses a static permittivity of 7.7 to 8.0 by axis.", "The remaining notes are on the crystal's structure and ground state.", "r²SCAN puts Cu's and Ag's filled d levels too high, so such a compound's gap is typically 0.6 to 1.1 eV too narrow, and can close."], "caution": "Some of these results are doubtful; see the notes after them.", "values": {"host_band_gap_eV": 2.91, "stable_charges": [0, -1], "further_charges_may_be_stable": true, "transition_levels": [{"charges": "0/-1", "above_valence_band_eV": null, "below_conduction_band_eV": null}]}, "structure": {"cell": {"a": 11.923, "b": 5.751, "c": 5.847, "beta": 118.53}, "sites": [["Ag", "4c", 0.1339, 0, 0.871], ["Al", "4c", 0.127, 0.5177, 0.3822], ["Se", "2a", 0, 0.2957, 0], ["S", "2b", 0, 0.7198, 0.5], ["S", "4c", 0.2508, 0.267, 0.7026]], "relaxed_in": "r²SCAN", "starting_structure": "a calculated one from the Open Quantum Materials Database"}, "ground_state": {"method": "r²SCAN", "program": "our DFT code", "energy_above_hull_meV_per_atom": 3, "magnetic_order": "none"}, "notes_on_the_results": {"notes": ["VASP then ran HSE06 on two of the defect's structures and on the perfect cell, with the atoms held. Those are the states that were stable in r²SCAN or might become so, and the hybrid hasn't tested any other charge. The valence-band top is the perfect cell's highest level, moved by r²SCAN's step from its k-point to the true top, and the gap of 2.9 eV is HSE06's by our DFT code.", "As the Fermi level rises through the gap, the defect's charge goes from 0 to −1. (0/−1) isn't settled: at a charge of 0, the study in r²SCAN, with self-interaction taken out, traps its hole, and the hybrid binds it less than that study does, and by under 0.6 eV if at all, on a structure from that study. It isn't known whether the defect can turn positive.", "Counting from the valence-band top, the study from r²SCAN's energies, in the same gap, has (0/−1) at 0.47 eV. That study's energy at a charge of 0 isn't plain r²SCAN's, whose self-interaction tends to spread a carrier. The trapped hole's energy is taken from its orbital, as calculated in the same structure without that carrier.", "At a charge of −1, its 3 nearest S (at first 2.57 Å away) move about 0.05 Å inwards, and its nearest Se (at first 2.68 Å away) moves about 0.15 Å inwards.", "With self-interaction taken out, the study in r²SCAN traps a hole 0.47 eV from the valence-band top, at a charge of 0. Methods can differ by half an eV or more on such a carrier, even on one structure.", "These further numbers aren't settled. A state at a charge of 0 isn't counted, since a carrier is bound less than in r²SCAN with its self-interaction taken out. If it is counted, then by HSE06's own states, at 0 and −1, (0/−1) lies 0.26 eV above the valence-band top. The energy of so spread a hole depends on the cell. At its one k-point, the perfect crystal's highest filled level lies 0.02 eV below the valence-band top, and the hole gains up to 0.12 eV by exchange with itself.", "No starting structure put a second hole into the first one's distortion, so a state with two may lie lower than any here, which would deepen its level or add one.", "HSE06 often makes so wide a gap too narrow, by a few tenths of an eV or, in the widest, by over 2 eV, so levels may lie further from one edge or both than is given, and one just inside the true gap may be missed."]}, "run_times": {"this_property": ["Our DFT code, r²SCAN single point (8 atoms, 60 k-points): 9 s on 4 vCPUs (AMD EPYC).", "Our DFT code, HSE06 single point with band energies (8 atoms, 60 k-points, bands at 3 k-points): 57 s on 16 vCPUs (AMD EPYC).", "Our DFT code, r²SCAN single point with band energies (8 atoms, 5×5×5 k-mesh, bands at 4 k-points): 13 s on 4 vCPUs (AMD EPYC).", "Our DFT code, r²SCAN DFPT Γ-point phonons, permittivity and Born charges with their ground state (8 atoms, 96 k-points, further k-points of its own for the field's response): 37 s on 16 vCPUs (AMD EPYC).", "pydefect, finite-size charge corrections, 9 runs: 2 to 3 s each on 4 vCPUs (AMD EPYC), summing to 20 s.", "Its runs, timed or not, include those on the perfect crystal, and the semilocal search for the defect's structures."]}}